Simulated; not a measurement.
{"property": "core-level binding energies and their shifts (XPS)", "surface": "bare Ir(111)", "species": "MoF6 (molybdenum hexafluoride), adsorbed whole. Its Mo is bonded to 1 Ir of the surface; 3 of its F are each bonded to 1 Ir of the surface.", "structure_from": "r²SCAN+rVV10 in our DFT code relaxed it, after a search with a learned potential. It's a structure in which the adsorbate stays whole, but not the lowest.", "series": ["Core levels after adsorption of compounds of Mo on bare Ir(111), changing the ligands", "Core levels after adsorption of the compounds MF6 on bare Ir(111), changing the central atom M", "Core levels after adsorption of MoF6 on the close-packed faces of bare metals, changing the metal"], "slab": "The slab was cut from the bulk crystal, with 4 atomic layers. The lowest 2 are held at the bulk's places. Here its cell has 64 Ir, Mo and 6 F in all, on 1.02 nm², which makes 0.98 of the added species per nm².", "definition": "A binding energy is the energy that takes one electron out of that atom's core shell, with the other electrons relaxed and the nuclei held, as in the main line of an X-ray photoelectron spectrum (XPS). It counts from the Fermi level. For a shift from a gas, the clean face's work function is added. A shift is this line less the other, so that a positive one is a higher binding energy. Its initial-state part is the change in the depth of the shell's Kohn–Sham level without a hole, and its final-state part is the rest, which is negative where the hole is better screened. Satellites, multiplets and vibrations are left out.", "method": "Plane-wave PAW DFT in VASP 6.6.1, in r²SCAN, RPBE and PBEsol, all on that one structure, with a cutoff of 450 eV, real-space projectors, Gaussian smearing of 0.15 eV, a shifted 3×3 mesh, and the Coulomb kernel cut off across the vacuum. The PAW files are Ir, Mo_sv and F. Each energy is the difference of two self-consistent total energies, with and without the hole (ΔSCF). The hole is spherical and has no spin, and the rest of the core is frozen. The runs have no spin. The electron goes to the Fermi level. Our own classical correction, for a charge and its mirror image with the calculated dipole, takes out the repulsion of the hole's periodic images. Charges are Bader's, from critic2, and count the hole's own. They're only a rough guide to a shift, since a hole makes its atom's basin swell, and the border between two atoms of one element moves easily. So a species' gain of Bader electrons overstates what the hole draws from the slab, most of all where its atom is bonded to the surface. A bond here is a distance within about 0.4 Å of the sum of two covalent radii.", "scale": "The calculation gives only differences, so each functional is made to match one measured line of each element, which no shift depends on: Mo 3d5/2 at 227.9 eV from the Fermi level in molybdenum (as given by the X-Ray Data Booklet); F 1s at 694.31 eV in HF gas (as given by Beach, 1985); Ir 4f7/2 at 60.8 eV from the Fermi level in iridium (as given by the X-Ray Data Booklet).", "known_errors": "Our lab check was on faces of metals, clean and with atoms or small molecules. r²SCAN missed 19 measured shifts of the substrate's own top atoms by 0.07 eV on average, or 20% of their mean size (RPBE by 0.06 eV and PBEsol by 0.06 eV), and by 0.1 at most, and had the right sign in 15 of the 15 of 0.2 eV or more. It missed 34 binding energies by 0.20 eV on average, or 0.05% (RPBE by 0.26 eV and PBEsol by 0.27 eV), and by 0.7 at most. In a change of those from one species or surface to another it missed by 0.29 eV, or 23% of the changes' mean size. That met our own marks. It had no case like this one, with such a species on this sort of substrate, so these values' errors may be larger. A transition metal's own line in a compound is less sure: r²SCAN missed 6 measured shifts of Ti, Cr, Fe and Co between gases by 0.45 eV on average, or 18% (HSE06 by 0.30 eV). The scale of Mo is set in a metallic crystal, and carries over to other materials less well. On such scales r²SCAN's binding energies of gases were off from measurements by -0.1 to +0.1 eV for Sn, -1.2 to -0.3 eV for Ti, -1.1 to -0.3 eV for Cr, +0.3 to +0.4 eV for Fe and +0.2 to +0.9 eV for Co (at most 0.3%), and no other element was tested. A distance between such a line and another element's has that error too, and shifts between like compounds should be surer. On the molecules by which we chose the PAW files, r²SCAN's shifts differed on average from those of all-electron PySCF, whose whole core relaxes, by 0.17 eV for Mo (3%; 4 molecules; 0.04 eV in the final-state part alone) and 0.03 eV for F (3%; 8 molecules; 0.01 eV in the final-state part alone). No all-electron calculation has tested the frozen core of Ir. In tests on Al, Cu or Ru, a line moved by 0.02 eV on average and 0.07 at most with the holes twice as far apart, at the same coverage (6 holes, in PBEsol); by 0.01 eV on average and 0.02 at most with a finer k-mesh (6 holes, in PBEsol); by 0.04 eV on average and 0.14 at most with a cutoff of 600 eV and exact projectors (6 holes, in r²SCAN). At the top of a tall species the holes' distance moved one by 0.11 eV. No thicker slab of a metal was tested. No shift of a surface species from a free molecule was checked against measurements, and such a one also has the error of the face's vacuum level. The lines are for this coverage, and include the field of the species in the other cells. In three PBEsol tests outside metals, a quarter of the coverage moved a line by 0.14 to 0.37 eV, or 14 to 27% of the species' change to the vacuum level. A line also depends on its structure: bonds 0.02 Å shorter moved one molecule's Hf 4f by 0.22 eV.", "doubts_on_the_structure": ["It counts as whole, but has 1 Mo–F bond stretched by over 18%, and so has gone part of the way to a reaction."], "substrate": {"about": "Its own lines are of a hole in a supercell of 64 atoms of the bulk crystal, at the slab's calculated lattice. The scales' crystals have lattices of their own, so even a pure metal's line can differ a little from the one that sets its scale.", "binding_energy_eV": {"Ir 4f7/2": {"r²SCAN": 60.81, "RPBE": 60.81, "PBEsol": 60.81}}, "clean_face's_work_function_eV": {"r²SCAN": 5.56, "RPBE": 5.35, "PBEsol": 5.64}, "work_function_with_the_species_in_r²SCAN_eV": 6.6}, "lines": [{"line": "Mo 3d5/2", "atom": "Mo1", "which_is": "Mo in MoF6, bonded to 6 F, and to Ir of the surface", "atoms_like_it_with_itself": 1, "bond_lengths_ang": {"F": [1.84, 1.84, 1.86, 2.14, 2.15, 2.17], "surface Ir": [2.37]}, "height_over_the_clean_face's_outermost_heavy_atom_ang": 2.5, "binding_energy_eV": {"r²SCAN": 230.88, "RPBE": 230.64, "PBEsol": 230.63}, "shifts": [{"from": "free MoF6's Mo bonded to 6 F", "eV": {"r²SCAN": -7.23, "RPBE": -6.93, "PBEsol": -6.63}, "initial-state_part_in_r²SCAN_eV": -2.81, "final-state_part_in_r²SCAN_eV": -4.42}], "in_r²SCAN": {"bader_charge_without_and_with_the_hole_e": [2.6, 2.17], "species'_gain_of_bader_electrons_with_the_hole": 1.19, "correction_for_the_hole's_images_already_included_eV": 0.0}}, {"line": "F 1s", "atom": "F2", "which_is": "F in MoF6, bonded to Mo, and to Ir of the surface", "atoms_like_it_with_itself": 3, "bond_lengths_ang": {"Mo": [2.14], "surface Ir": [2.12]}, "height_over_the_clean_face's_outermost_heavy_atom_ang": 2.1, "binding_energy_eV": {"r²SCAN": 682.97, "RPBE": 682.98, "PBEsol": 683.13}, "shifts": [{"from": "free MoF6's F bonded to Mo", "eV": {"r²SCAN": -4.61, "RPBE": -4.55, "PBEsol": -4.32}, "initial-state_part_in_r²SCAN_eV": -1.77, "final-state_part_in_r²SCAN_eV": -2.84}], "in_r²SCAN": {"bader_charge_without_and_with_the_hole_e": [-0.63, -0.02], "species'_gain_of_bader_electrons_with_the_hole": 0.58, "range_of_the_like_atoms'_initial-state_shifts_from_this_one_eV": [-0.09, 0.26], "correction_for_the_hole's_images_already_included_eV": -0.01}}, {"line": "F 1s", "atom": "F3", "which_is": "F in MoF6, bonded to Mo", "atoms_like_it_with_itself": 1, "bond_lengths_ang": {"Mo": [1.86]}, "height_over_the_clean_face's_outermost_heavy_atom_ang": 4.1, "doubt": "The hole draws much of an electron from the slab, although it lies over 4 Å above the surface. That state may be weak in a spectrum, whose main line would then lie higher.", "binding_energy_eV": {"r²SCAN": 682.81, "RPBE": 682.87, "PBEsol": 683.0}, "shifts": [{"from": "free MoF6's F bonded to Mo", "eV": {"r²SCAN": -4.77, "RPBE": -4.66, "PBEsol": -4.46}, "initial-state_part_in_r²SCAN_eV": -1.96, "final-state_part_in_r²SCAN_eV": -2.81}], "in_r²SCAN": {"bader_charge_without_and_with_the_hole_e": [-0.54, 0.03], "species'_gain_of_bader_electrons_with_the_hole": 0.86, "correction_for_the_hole's_images_already_included_eV": -0.09}}, {"line": "F 1s", "atom": "F4", "which_is": "F in MoF6, bonded to Mo", "atoms_like_it_with_itself": 2, "bond_lengths_ang": {"Mo": [1.84]}, "height_over_the_clean_face's_outermost_heavy_atom_ang": 3.0, "binding_energy_eV": {"r²SCAN": 683.35, "RPBE": 683.36, "PBEsol": 683.47}, "shifts": [{"from": "free MoF6's F bonded to Mo", "eV": {"r²SCAN": -4.23, "RPBE": -4.16, "PBEsol": -3.98}, "initial-state_part_in_r²SCAN_eV": -1.55, "final-state_part_in_r²SCAN_eV": -2.68}], "in_r²SCAN": {"bader_charge_without_and_with_the_hole_e": [-0.56, 0.03], "species'_gain_of_bader_electrons_with_the_hole": 0.71, "correction_for_the_hole's_images_already_included_eV": -0.03}}, {"line": "Ir 4f7/2", "atom": "Ir5", "which_is": "surface Ir bonded to 9 Ir, and to F of the species", "atoms_like_it_with_itself": 3, "bond_lengths_ang": {"Ir": "2.66 to 2.76", "species F": [2.1]}, "height_over_the_clean_face's_outermost_heavy_atom_ang": 0.0, "binding_energy_eV": {"r²SCAN": 60.7, "RPBE": 60.69, "PBEsol": 60.7}, "shifts": [{"from": "the substrate's own line", "eV": {"r²SCAN": -0.11, "RPBE": -0.12, "PBEsol": -0.1}, "initial-state_part_in_r²SCAN_eV": -0.13, "final-state_part_in_r²SCAN_eV": 0.02}], "in_r²SCAN": {"bader_charge_without_and_with_the_hole_e": [0.21, 0.04], "range_of_the_like_atoms'_initial-state_shifts_from_this_one_eV": [-0.04, 0.05], "correction_for_the_hole's_images_already_included_eV": 0.0}}, {"line": "Ir 4f7/2", "atom": "Ir6", "which_is": "surface Ir bonded to 9 Ir, and to Mo of the species", "atoms_like_it_with_itself": 1, "bond_lengths_ang": {"Ir": "2.71 to 2.80", "species Mo": [2.37]}, "height_over_the_clean_face's_outermost_heavy_atom_ang": 0.2, "binding_energy_eV": {"r²SCAN": 60.67, "RPBE": 60.64, "PBEsol": 60.63}, "shifts": [{"from": "the substrate's own line", "eV": {"r²SCAN": -0.13, "RPBE": -0.17, "PBEsol": -0.18}, "initial-state_part_in_r²SCAN_eV": -0.45, "final-state_part_in_r²SCAN_eV": 0.32}], "in_r²SCAN": {"bader_charge_without_and_with_the_hole_e": [-0.26, -0.39], "correction_for_the_hole's_images_already_included_eV": 0.0}}], "agreement_of_the_functionals": {"shifts_whose_sign_they_agree_on": 6, "shifts_whose_sign_they_disagree_on": 0, "their_mean_span": "0.25 eV, or 7% of the shifts' mean size"}, "clean_face's_top_atoms'_binding_energies_in_r²SCAN_eV": ["Ir bonded to 9 Ir, 0.0 Å deep: 60.34", "Ir bonded to 12 Ir, 2.2 Å deep: 60.96"], "structure": {"about": "In Å, with z along the outward normal. The atoms with lines are numbered, and the rest of the species and the slab's nearest atoms follow.", "cell_ang": [[10.844, 0.0, 0.0], [-5.422, 9.391, 0.0], [0.0, 0.0, 21.0]], "atoms": ["Mo1 0.00 0.00 0.00", "F2 -0.78 1.96 -0.37", "F3 -0.99 -0.11 1.58", "F4 1.30 -1.19 0.54", "Ir5 -0.96 -2.40 -2.44", "Ir6 0.38 -0.03 -2.34", "F 1.27 1.20 0.58", "F -0.77 -2.00 -0.40", "F -2.09 -0.02 -0.49", "Ir -2.37 -0.02 -2.50", "Ir -0.97 2.34 -2.44", "Ir -0.97 -3.91 -4.64", "Ir -2.32 -1.59 -4.63", "Ir 0.38 -4.74 -2.50", "Ir 3.09 -0.03 -2.50", "Ir -2.34 -4.73 -2.50", "Ir 0.38 -1.59 -4.67", "Ir 1.77 -2.39 -2.50", "Ir 1.76 2.33 -2.50", "Ir -3.72 -2.40 -2.50", "Ir -0.98 0.75 -4.66", "Ir 1.72 0.75 -4.67", "Ir 1.70 -7.05 -2.51"]}, "run_times": ["the ground state of a slab in VASP, in PBEsol and then RPBE and then r²SCAN (71 atoms): 2,945 s on 16 vCPUs (AMD EPYC).", "a core hole of a slab in VASP, in PBEsol and then RPBE and then r²SCAN, 6 runs (71 atoms): 1,595 to 3,802 s each on 16 vCPUs (AMD EPYC, Intel Xeon)."]}